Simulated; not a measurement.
{"material": "amorphous La₀.₉Ti₀.₁O₁.₅₅ on 4H-SiC", "family": "amorphous insulators on GaN and silicon carbide", "design": {"channel": "4H-SiC", "host": "La", "guest": "Ti", "share": 0.1, "nitrogen": 0}, "what": "one cell of amorphous La₀.₉Ti₀.₁O₁.₅₅", "formula": "La32Ti4O56", "method": "Quenched from the melt with the learned potential PET-MAD, which also gave the vibrations, and relaxed with its cell in r²SCAN (our DFT code). The gap with vibrations is from one snapshot, so its difference from the gap at rest is noisy. A gap is at Γ. It passes over one filled level for every 20 anions, and up to as many empty ones that are spread over fewer than ten atoms. The optical permittivity is from r²SCAN in VASP.", "check_against_measurements": {"summary": "Barriers for holes were compared with 18 photoemission values from three groups, mostly of simple oxides on GaN. A change of insulator within one group's values was 0.63 eV off, against 1.03 eV for predicting no change, but among the metal oxides alone it was hardly better than predicting no change. Barriers for electrons failed the same check (1.6 eV off, no better than no change), and oxynitrides, the interface's own dipole and the other properties are unchecked.", "properties": {"barrier for holes": {"bar": "missed, with an error in a change of 0.63 eV, where 0.5 was allowed and predicting no change gives 1.03", "least_change_taken_as_resolved": "0.65 eV"}}, "failed": {"barrier for electrons": "an error in a change of 1.63 eV, against a bar of 0.50 and 1.60 for predicting no change"}}, "known_limit": "Against 12 measured cases on GaN and SiC, ten of this method's conduction edges were within about 0.8 eV, as often high as low. MgO's was about 3 eV too low, and that of an oxide of Al and Ti 1.5 eV too high. So a change in the barrier for electrons between insulators was no better than predicting none.", "caveats": ["By our own rule, a cell is partly crystallised if its cations' strongest Bragg peak is over half a perfect crystal's. Glassy ones have 0.15 to 0.4 of it, and some lie between.", "The hybrid's gaps of these glasses can miss those of real films by about 2 eV either way. Silica's is 9.9 eV against a measured 8.9 (Afanas'ev and Stesmans, 2000), and MgO's barriers on GaN are 2.3 eV for holes and 0.1 for electrons, against a measured 1.2 and 2.8 (Supardan and colleagues, 2019)."], "quench_ps": 13.8, "partly_crystallised": false, "density_g_cm3": 5.676, "optical_permittivity_zz": 4.127, "gap_ev": {"r2scan": 3.695, "hse06": 4.67, "dielectric_dependent_pbe0": 5.35, "dielectric_dependent_pbe0_with_vibrations": 4.93}, "cations": {"La": {"anions_around": 6.312, "median_bond_angstrom": 2.457}, "Ti": {"anions_around": 4.25, "median_bond_angstrom": 1.826}}, "largest_force_left_ev_angstrom": 0.044, "structure_from_learned_potential": {"lattice_angstrom": [[11.71, 0.0, 0.0], [0.0, 11.71, 0.0], [0.0, 0.0, 11.71]], "sites_fractional": [["O", 0.7021, 0.6859, 0.0292], ["La", 0.733, 0.887, 0.0266], ["O", 0.7202, 0.8641, 0.229], ["O", 0.1548, 0.8482, 0.2853], ["O", 0.1124, 0.2727, 0.5176], ["O", 0.302, 0.528, 0.5567], ["O", 0.3298, 0.6721, 0.7535], ["La", 0.783, 0.6577, 0.213], ["La", 0.8772, 0.6454, 0.8967], ["La", 0.4866, 0.1502, 0.433], ["O", 0.7667, 0.8101, 0.827], ["O", 0.9376, 0.9661, 0.0171], ["Ti", 0.2758, 0.0491, 0.9161], ["La", 0.0435, 0.5161, 0.1973], ["O", 0.3369, 0.0241, 0.512], ["O", 0.7082, 0.5234, 0.8506], ["O", 0.8756, 0.4792, 0.2968], ["La", 0.0773, 0.8253, 0.1088], ["O", 0.0206, 0.1786, 0.7304], ["La", 0.2757, 0.6829, 0.3448], ["Ti", 0.9761, 0.0984, 0.0901], ["O", 0.6918, 0.0729, 0.9587], ["O", 0.2117, 0.1939, 0.9187], ["O", 0.2043, 0.6731, 0.1265], ["O", 0.1384, 0.5496, 0.3661], ["La", 0.4026, 0.8279, 0.0819], ["O", 0.8547, 0.9539, 0.4944], ["O", 0.1909, 0.7768, 0.5338], ["La", 0.2611, 0.0103, 0.3219], ["O", 0.5431, 0.8483, 0.7078], ["La", 0.9232, 0.3127, 0.6043], ["La", 0.592, 0.2068, 0.0764], ["La", 0.0168, 0.8502, 0.4494], ["O", 0.4311, 0.7259, 0.4737], ["O", 0.8803, 0.1278, 0.2047], ["O", 0.2633, 0.4401, 0.7923], ["La", 0.4029, 0.3017, 0.8634], ["O", 0.4632, 0.2007, 0.7069], ["La", 0.533, 0.5418, 0.4772], ["O", 0.5018, 0.4849, 0.6981], ["O", 0.1029, 0.0418, 0.4562], ["La", 0.857, 0.591, 0.491], ["O", 0.9394, 0.7358, 0.6043], ["O", 0.6048, 0.9854, 0.4592], ["La", 0.4997, 0.5218, 0.1533], ["O", 0.5433, 0.8679, 0.9547], ["La", 0.853, 0.1019, 0.8297], ["O", 0.4178, 0.102, 0.9588], ["O", 0.1128, 0.0975, 0.1705], ["O", 0.6843, 0.7003, 0.5009], ["O", 0.8507, 0.2207, 0.4334], ["La", 0.2391, 0.5916, 0.9493], ["La", 0.7266, 0.3524, 0.3382], ["O", 0.6357, 0.5356, 0.304], ["O", 0.5469, 0.3298, 0.4802], ["O", 0.2334, 0.931, 0.0102], ["O", 0.7074, 0.08, 0.7051], ["La", 0.5459, 0.0258, 0.8064], ["Ti", 0.7484, 0.3957, 0.9235], ["O", 0.4351, 0.6324, 0.9871], ["O", 0.32, 0.2077, 0.3158], ["La", 0.0495, 0.3427, 0.8776], ["O", 0.0768, 0.6534, 0.8546], ["La", 0.5754, 0.6915, 0.854], ["O", 0.4296, 0.9438, 0.2488], ["La", 0.559, 0.8216, 0.3535], ["Ti", 0.354, 0.5291, 0.6982], ["O", 0.3887, 0.4999, 0.3209], ["La", 0.1081, 0.641, 0.6583], ["O", 0.7522, 0.4234, 0.5387], ["La", 0.7621, 0.0367, 0.3476], ["La", 0.7373, 0.8615, 0.6218], ["O", 0.4561, 0.7061, 0.222], ["O", 0.4251, 0.3379, 0.068], ["La", 0.2483, 0.3901, 0.4141], ["O", 0.1206, 0.3393, 0.2577], ["O", 0.8984, 0.4501, 0.9564], ["O", 0.9586, 0.2051, 0.9823], ["O", 0.2911, 0.9977, 0.7718], ["O", 0.6025, 0.3028, 0.8818], ["La", 0.1817, 0.116, 0.6196], ["O", 0.156, 0.4231, 0.0295], ["O", 0.9231, 0.7149, 0.3389], ["O", 0.9888, 0.4889, 0.6341], ["La", 0.0248, 0.1917, 0.3487], ["La", 0.3614, 0.8453, 0.6182], ["La", 0.6315, 0.3109, 0.6745], ["O", 0.694, 0.3773, 0.0774], ["O", 0.6233, 0.1818, 0.2781], ["O", 0.8171, 0.3017, 0.7954], ["O", 0.9432, 0.6806, 0.0855], ["La", 0.2462, 0.265, 0.1265]]}, "structure_after_r2scan": {"lattice_angstrom": [[12.066, 0.004, 0.099], [0.004, 11.695, 0.08], [0.099, 0.08, 11.471]], "sites_fractional": [["O", 0.6535, 0.6594, 0.052], ["La", 0.7425, 0.8639, 0.0308], ["O", 0.7068, 0.9001, 0.2205], ["O", 0.1537, 0.8555, 0.2828], ["O", 0.1143, 0.278, 0.5263], ["O", 0.32, 0.5197, 0.5633], ["O", 0.3222, 0.6766, 0.7473], ["La", 0.7981, 0.5693, 0.1321], ["La", 0.8965, 0.6339, 0.8319], ["La", 0.4883, 0.1527, 0.4604], ["O", 0.7555, 0.7738, 0.8114], ["O", 0.9403, 0.974, 0.0224], ["Ti", 0.2658, 0.0466, 0.919], ["La", 0.0603, 0.5209, 0.2276], ["O", 0.3292, 0.0338, 0.5152], ["O", 0.7063, 0.5116, 0.8372], ["O", 0.8853, 0.46, 0.2965], ["La", 0.0526, 0.8121, 0.1133], ["O", 0.0112, 0.1771, 0.7357], ["La", 0.278, 0.6923, 0.3418], ["Ti", 0.9814, 0.1033, 0.0979], ["O", 0.694, 0.0694, 0.9699], ["O", 0.2131, 0.1967, 0.9233], ["O", 0.182, 0.6662, 0.1324], ["O", 0.145, 0.554, 0.4048], ["La", 0.4013, 0.8421, 0.0727], ["O", 0.8472, 0.909, 0.4738], ["O", 0.1888, 0.7818, 0.5361], ["La", 0.2579, 0.0194, 0.3216], ["O", 0.5328, 0.8524, 0.7129], ["La", 0.9275, 0.3263, 0.6154], ["La", 0.5939, 0.2048, 0.0874], ["La", 0.0225, 0.8401, 0.4413], ["O", 0.4231, 0.7403, 0.4675], ["O", 0.8905, 0.1267, 0.2192], ["O", 0.2908, 0.4416, 0.8064], ["La", 0.407, 0.2861, 0.8631], ["O", 0.4855, 0.2053, 0.6938], ["La", 0.5257, 0.5565, 0.4649], ["O", 0.5173, 0.519, 0.6961], ["O", 0.0881, 0.0399, 0.4558], ["La", 0.8311, 0.6159, 0.4416], ["O", 0.9484, 0.6874, 0.5849], ["O", 0.6, 0.9865, 0.466], ["La", 0.5019, 0.5363, 0.143], ["O", 0.5552, 0.8661, 0.9585], ["La", 0.8547, 0.1, 0.8423], ["O", 0.409, 0.0844, 0.9587], ["O", 0.1159, 0.1171, 0.1751], ["O", 0.6657, 0.7067, 0.4857], ["O", 0.8487, 0.2192, 0.4504], ["La", 0.2315, 0.6, 0.9461], ["La", 0.7245, 0.3497, 0.3529], ["O", 0.6484, 0.5376, 0.2977], ["O", 0.5589, 0.3462, 0.4856], ["O", 0.2229, 0.9287, 0.0143], ["O", 0.7252, 0.0384, 0.7165], ["La", 0.5589, 0.0246, 0.8177], ["Ti", 0.748, 0.3909, 0.9208], ["O", 0.4199, 0.64, 0.9813], ["O", 0.3327, 0.2129, 0.3241], ["La", 0.0524, 0.347, 0.8887], ["O", 0.0868, 0.6657, 0.8347], ["La", 0.5763, 0.6865, 0.8535], ["O", 0.4188, 0.9479, 0.2445], ["La", 0.5585, 0.8304, 0.3371], ["Ti", 0.3682, 0.5372, 0.7067], ["O", 0.3869, 0.5061, 0.318], ["La", 0.1233, 0.6155, 0.632], ["O", 0.7724, 0.4429, 0.5437], ["La", 0.7624, 0.0408, 0.3548], ["La", 0.7171, 0.8602, 0.6186], ["O", 0.4459, 0.7133, 0.2178], ["O", 0.4306, 0.3317, 0.065], ["La", 0.2635, 0.3836, 0.4242], ["O", 0.1374, 0.3471, 0.2759], ["O", 0.8852, 0.4634, 0.9655], ["O", 0.9504, 0.2123, 0.9934], ["O", 0.2734, 0.0006, 0.7702], ["O", 0.6042, 0.2995, 0.8876], ["La", 0.1631, 0.1092, 0.6247], ["O", 0.1542, 0.4295, 0.039], ["O", 0.9524, 0.704, 0.2839], ["O", 0.0124, 0.462, 0.7232], ["La", 0.0209, 0.2039, 0.3563], ["La", 0.3572, 0.8523, 0.6218], ["La", 0.6347, 0.35, 0.6784], ["O", 0.6972, 0.3827, 0.0834], ["O", 0.6252, 0.1858, 0.2898], ["O", 0.8116, 0.2999, 0.7966], ["O", 0.8976, 0.7154, 0.0273], ["La", 0.2529, 0.2752, 0.1312]]}, "run_times": ["r²SCAN and HSE06 on the channel's crystal in our DFT code (8 atoms): 8 s on 16 vCPUs (Intel Xeon).", "melt, quench and vibrations of the glass with PET-MAD, 6 runs (92 atoms): 1,781 to 1,910 s each on 4 vCPUs (AMD EPYC).", "r²SCAN relaxation of the glass in our DFT code, 6 runs (92 atoms): 167 to 620 s each on 16 vCPUs (AMD EPYC).", "levels of the glass in our DFT code, once with HSE06 and twice with dielectric-dependent PBE0, 6 runs (92 atoms): 241 to 458 s each on 16 vCPUs (AMD EPYC, Intel Xeon).", "melt and quench of the insulator on the channel with PET-MAD, 10 runs (264 atoms): 790 to 2,253 s each on 16 vCPUs (AMD EPYC, Intel Xeon).", "r²SCAN relaxation of the stack in our DFT code, 10 runs (360 atoms): 262 to 537 s each on 16 vCPUs (Intel Xeon)."]}